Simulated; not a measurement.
{"formula": "Ca2AgGaF8", "space_group": "Cmmm", "property": "refractive index and optical absorption", "method": {"name": "r²SCAN by independent particles, moved to HSE06's gap, without excitons, local fields, phonons or spin–orbit coupling", "program": "dft", "known_error": "In our tests on 54 crystals with direct gaps over 1.2 eV, it missed the refractive index measured below the gap by 3% on average, while Abbe numbers were about a quarter too high, and absorption near the edge was often only half the measured."}, "notes": ["The onsets rest on HSE06's gap, which is too narrow in such halides, and leave out excitons, which lower a real edge and so take back part of that error. In our tests on five, that gap lay from 1.5 eV under the measured edge of absorption to 0.3 above it.", "The remaining notes are on the crystal's structure and ground state.", "r²SCAN puts Cu's and Ag's filled d levels too high, so such a compound's gap is typically 1 to 2 eV too narrow, and can close."], "caution": "Some of these results are doubtful; see the notes after them.", "structure": {"cell": {"a": 6.958, "b": 7.041, "c": 7.173}, "sites": [["Ag", "2a", 0, 0, 0], ["Ca", "4l", 0, 0.5, 0.2543], ["Ga", "2d", 0, 0, 0.5], ["F", "4g", 0.3158, 0, 0], ["F", "4h", 0.2787, 0, 0.5], ["F", "8n", 0, 0.1866, 0.3117]], "relaxed_in": "r²SCAN", "starting_structure": "a calculated one from the Alexandria database"}, "values": {"refractive_index_at_long_wavelengths": 1.47, "electronic_permittivity": 2.16, "refractive_index_at_589_nm": 1.48, "refractive_index_at_589_nm_by_polarisation": {"along a": 1.47, "along b": 1.48, "along c": 1.49}, "birefringence_at_long_wavelengths": 0.025, "birefringence_at_589_nm": 0.026, "abbe_number": 77, "onset_of_direct_absorption_at_1_per_μm_eV": 6.04, "onset_above_band_gap_eV": 1.56, "onset_of_direct_absorption_at_10_per_μm_eV": 8.35, "direct_absorption_at_589_nm_per_μm": 0, "efficiency_of_an_ideal_solar_cell_0.5_μm_thick_by_direct_absorption_percent": 0.0}, "ground_state": {"method": "r²SCAN", "program": "dft", "energy_above_hull_meV_per_atom": 51, "magnetic_order": "none"}, "notes_on_the_results": {"notes": ["Every transition is moved up by 1.48 eV, which makes the least direct gap 4.77 eV, as in HSE06. The band gap in HSE06 is 4.48 eV, and without phonons nothing is absorbed between the two.", "The transition across r²SCAN's least direct gap, at Γ, is forbidden or nearly so: its Kane energy 2|p|²/m is under 0.01 eV. No transition at that point up to 3.0 eV higher has a mean Kane energy of 1 eV.", "Direct absorption that is under 1 per μm, but can still matter in a thick piece, begins at the least direct gap of 4.77 eV.", "Some polarisation reaches 1 per μm at 5.27 eV, and each has done so by 6.74 eV. But they don't all reach it at once until 7.85 eV. By axis, it is first reached at 5.48 eV along a, 6.74 eV along b and 5.27 eV along c.", "Up to 12 eV, the mean ε₂, smoothed, has a peak of 1.2 at 9.1 eV.", "Spin–orbit coupling, which is left out, narrows the band gap by 0.05 eV, and may move the onsets by as much."]}, "run_times": {"this_property": ["HSE06 single point (12 atoms, 32 k-points): 12 s on 16 vCPUs (AMD EPYC).", "r²SCAN single point with independent-particle optics, 2 runs (12 atoms, 96 k-points): 14 s (1 k-point for the optics, 30 empty bands) and 3.9 min (48 empty bands) on 4 vCPUs (AMD EPYC).", "Together these used 20 vCPU-minutes."]}}